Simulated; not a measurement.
{"formula": "HfZr3Al8", "space_group": "P3m1", "property": "orbital make-up of the electronic states", "method": {"name": "r²SCAN, with Löwdin's projections of the states", "program": "our DFT code", "known_error": "In our tests on 61 crystals, our DFT code and VASP agreed within 0.05 eV on a centre and 1 point on a share nine times in ten, but another choice of orbitals often changes a share by 10 to 60% of itself, and typically moves a centre by 0.1 eV, or by 0.3 for an early metal's d and 0.7 for a metal's p."}, "notes": ["Our DFT code projects the states on free atoms' orbitals, made orthogonal by Löwdin's method, and our own script averages over energy, so counts and shares are approximate.", "A shell's centre is the mean energy of the middle 80% of its filled states, over all its element's atoms, and its marks are the means around their 10% and 90% points. Its count includes its share of the bonds, so a formally empty shell has one too.", "Energies are from the Fermi level, and states are counted down to −17 eV. A shell may have gaps between its marks, so its centre is a mean and needn't be a level. Weight in a distant band can pull a mark far out, and the centre too.", "Densities of states are of both spins, and are converged to about 5%, except beside narrow peaks and in dips. Those at the Fermi level are averaged over about 0.1 eV, so beside a steep edge they take in its tail.", "The rest of the states lies in shells that aren't named, such as most elements' outer s, or in no orbital, as between the atoms. Most metals' empty p shells aren't projected on, so their neighbours' counts and shares take in part of that weight.", "These states are calculated without spin–orbit coupling, which would split Hf 5d."], "structure": {"cell": {"a": 5.27, "c": 8.71}, "sites": [["Hf", "1a", 0, 0, 0], ["Zr", "1a", 0, 0, 0.3705], ["Zr", "1b", "1/3", "2/3", 0.4999], ["Zr", "1b", "1/3", "2/3", 0.872], ["Al", "1c", "2/3", "1/3", 0.4354], ["Al", "1c", "2/3", "1/3", 0.936], ["Al", "3d", 0.4958, 0.5042, 0.1848], ["Al", "3d", 0.8374, 0.1626, 0.6863]], "relaxed_in": "r²SCAN", "starting_structure": "a calculated one from the Alexandria database"}, "values": {"filled_shells": {"Hf 5d": {"electrons_per_atom": 3.2, "centre_eV": -1.87, "lower_mark_eV": -5.3, "upper_mark_eV": -0.4}, "Zr 4d": {"electrons_per_atom": 3.2, "centre_eV": -1.74, "lower_mark_eV": -4.9, "upper_mark_eV": -0.3}, "Al 3p": {"electrons_per_atom": 2.3, "centre_eV": -3.76, "lower_mark_eV": -7.9, "upper_mark_eV": -1.2}}, "states_at_the_fermi_level_per_eV_per_atom": 0.29, "mean_states_per_eV_per_atom_in_ranges_from_the_fermi_level": {"−1.5 to 0 eV": 0.56, "−0.3 to 0 eV": 0.41, "0 to 0.3 eV": 0.22, "0 to 1.5 eV": 0.48}, "shares_at_the_fermi_level_percent": {"Zr 4d": 63, "Hf 5d": 19, "Al 3p": 11, "the rest": 7}, "states_at_the_fermi_level_per_eV_per_atom_of_its_element": {"Hf 5d": 0.65, "Zr 4d": 0.74, "Al 3p": 0.048}}, "ground_state": {"method": "r²SCAN", "program": "our DFT code", "energy_above_hull_meV_per_atom": 1, "magnetic_order": "none"}, "notes_on_the_results": {"notes": ["Within 1.5 eV of the Fermi level the density of states, per eV and atom and averaged over about 0.1 eV, is highest (0.76) at −0.85 eV. Within 1.5 eV of the Fermi level it is lowest (0.20) at +0.15 eV."]}, "run_times": {"this_property": ["Our DFT code, r²SCAN single point with density of states (12 atoms, 256 k-points, 1,800-point k-mesh for the density of states): 27 s on 16 vCPUs (AMD EPYC)."]}}